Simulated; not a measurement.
{"formula": "BaCa3Ir", "space_group": "P6_3/mmc", "property": "electric field gradients and quadrupole couplings", "method": {"name": "r²SCAN", "program": "dft", "known_error": "These runs use the DFT code's usual PAW data, as the ground state did."}, "notes": ["The gradients are for atoms at rest. Vzz is the tensor's principal value of largest size. A coupling is the size of eQVzz/h, for the isotope's tabulated quadrupole moment Q (Stone, IAEA, INDC(NDS)-0833, 2021).", "Spin–orbit coupling is left out, which can move the gradients at and beside Ir. In our tests it moved some heavy elements' by next to nothing, and Bi's in Bi₂Se₃ by over half.", "The gradients are those of the magnetic state, whose order, uneven filling of the orbitals or slight distortion can give a site a gradient or an asymmetry that the structure's symmetry forbids. Where it makes a site's atoms differ, the largest is given. An NQR line leaves out the hyperfine field of that order, which would split it.", "The remaining notes are on the crystal's structure and ground state.", "r²SCAN can give a metal moments that are too large, or that the real one lacks, and can choose the wrong order."], "caution": "Some of these results are doubtful; see the notes after them.", "structure": {"cell": {"a": 8.315, "c": 6.395}, "sites": [["Ba", "2c", "1/3", "2/3", 0.25], ["Ca", "6h", 0.8415, 0.683, 0.25], ["Ir", "2a", 0, 0, 0]], "relaxed_in": "r²SCAN", "starting_structure": "a calculated one from the Alexandria database"}, "values": {"sites": {"Ba": {"Vzz_1e21_V_per_m2": -0.51, "asymmetry": 0.0, "isotope": "137Ba", "quadrupole_coupling_size_MHz": 2.93, "highest_NQR_line_MHz": 1.46}, "Ca": {"Vzz_1e21_V_per_m2": -2.73, "asymmetry": 0.54, "isotope": "43Ca", "quadrupole_coupling_size_MHz": 2.69, "highest_NQR_line_MHz": 0.559}, "Ir": {"Vzz_1e21_V_per_m2": -20.9, "asymmetry": 0.0, "Vzz_axis": "along c", "isotope": "191Ir", "quadrupole_coupling_size_MHz": 412, "highest_NQR_line_MHz": 206}}}, "ground_state": {"method": "r²SCAN", "program": "dft", "energy_above_hull_meV_per_atom": null, "magnetic_order": "ferromagnetic"}, "notes_on_the_results": {"notes": ["The gradient at Ir is less sure than the known error says.", "At Ba and Ca, a coarser mesh of k-points may change the gradient by up to a quarter, or by 0.04 × 10²¹ V/m² where it is small.", "The remaining notes are on the crystal's structure and ground state.", "We don't give the energy above the hull, which is in doubt."]}, "run_times": {"this_property": ["r²SCAN single point with electric field gradients (10 atoms, 1,300 k-points, spin-polarised): 82 s on 16 vCPUs (Intel Xeon).", "r²SCAN single point with electric field gradients on a coarser k-mesh as a check (10 atoms, 640 k-points, spin-polarised): 3.8 min on 4 vCPUs (Intel Xeon).", "Together these used 37 vCPU-minutes."]}}